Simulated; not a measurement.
{"formula": "AgPd2Te2", "space_group": "C2/m", "property": "orbital make-up of the electronic states", "method": {"name": "r²SCAN, with Löwdin's projections of the states", "program": "our DFT code", "known_error": "In our tests on 61 crystals, our DFT code and VASP agreed within 0.05 eV on a centre and 1 point on a share nine times in ten, but another choice of orbitals often changes a share by 10 to 60% of itself, and typically moves a centre by 0.1 eV, or by 0.3 for an early metal's d and 0.7 for a metal's p."}, "notes": ["Our DFT code projects the states on free atoms' orbitals, made orthogonal by Löwdin's method, and our own script averages over energy, so counts and shares are approximate.", "A shell's centre is the mean energy of the middle 80% of its filled states, over all its element's atoms, and its marks are the means around their 10% and 90% points. Its count includes its share of the bonds, so a formally empty shell has one too.", "Energies are from the Fermi level, and states are counted down to −12 eV, or −17 for Te 5s and Te 5p. A shell may have gaps between its marks, so its centre is a mean and needn't be a level. Weight in a distant band can pull a mark far out, and the centre too.", "Densities of states are of both spins, and are converged to about 5%, except beside narrow peaks and in dips. Those at the Fermi level are averaged over about 0.1 eV, so beside a steep edge they take in its tail.", "The rest of the states lies in shells that aren't named, such as most elements' outer s, or in no orbital, as between the atoms. Most metals' empty p shells aren't projected on, so their neighbours' counts and shares take in part of that weight.", "These states are calculated without spin–orbit coupling, which would split Te 5p."], "values": {"filled_shells": {"Ag 4d": {"electrons_per_atom": 9.8, "centre_eV": -4.68, "lower_mark_eV": -5.7, "upper_mark_eV": -3.0}, "Pd 4d": {"electrons_per_atom": 9.3, "centre_eV": -3.06, "lower_mark_eV": -5.2, "upper_mark_eV": -1.5}, "Te 5s": {"electrons_per_atom": 1.8, "centre_eV": -11.82, "lower_mark_eV": -12.6, "upper_mark_eV": -5.7}, "Te 5p": {"electrons_per_atom": 4.2, "centre_eV": -3.69, "lower_mark_eV": -6.0, "upper_mark_eV": -0.6}}, "states_at_the_fermi_level_per_eV_per_atom": 0.7, "mean_states_per_eV_per_atom_in_ranges_from_the_fermi_level": {"−1.5 to 0 eV": 0.58, "−0.3 to 0 eV": 0.61, "0 to 0.3 eV": 0.61, "0 to 1.5 eV": 0.4}, "shares_at_the_fermi_level_percent": {"Te 5p": 55, "Pd 4d": 33, "Ag 4d": 4, "Te 5s": 1, "the rest": 6}, "states_at_the_fermi_level_per_eV_per_atom_of_its_element": {"Ag 4d": 0.15, "Pd 4d": 0.57, "Te 5s": 0.026, "Te 5p": 0.96}}, "structure": {"cell": {"a": 7.861, "b": 4.562, "c": 6.115, "beta": 90.11}, "sites": [["Ag", "2a", 0, 0, 0], ["Pd", "4i", 0.334, 0, 0.1736], ["Te", "4i", 0.3315, 0, 0.7122]], "relaxed_in": "r²SCAN", "starting_structure": "a calculated one from the Alexandria database"}, "ground_state": {"method": "r²SCAN", "program": "our DFT code", "energy_above_hull_meV_per_atom": 111, "magnetic_order": "none"}, "notes_on_the_results": {"notes": ["Within 1.5 eV of the Fermi level the density of states, per eV and atom and averaged over about 0.1 eV, is highest (0.70) at −0.05 eV. Within 1.5 eV of the Fermi level it is lowest (0.008) at the upper end of that range.", "The remaining notes are on the crystal's structure and ground state.", "The crystal's structure is within 0.1 Å of space group P-3m1."]}, "run_times": {"this_property": ["Our DFT code, r²SCAN single point with density of states (5 atoms, 486 k-points, 3,179-point k-mesh for the density of states): 32 s on 16 vCPUs (Intel Xeon)."]}}